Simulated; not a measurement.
{"formula": "K2IrH2F8", "space_group": "P2_1/c", "property": "electric field gradients and quadrupole couplings", "method": {"name": "r²SCAN", "program": "dft", "known_error": "These runs use the DFT code's usual PAW data, as the ground state did."}, "notes": ["The gradients are for atoms at rest. Vzz is the tensor's principal value of largest size. A coupling is the size of eQVzz/h, for the isotope's tabulated quadrupole moment Q (Stone, IAEA, INDC(NDS)-0833, 2021). A site's number counts its element's sites in the structure's order.", "Spin–orbit coupling is left out, which can move the gradients at and beside Ir. In our tests it moved some heavy elements' by next to nothing, and Bi's in Bi₂Se₃ by over half.", "The gradients are those of the magnetic state, whose order, uneven filling of the orbitals or slight distortion can give a site a gradient or an asymmetry that the structure's symmetry forbids. Where it makes a site's atoms differ, the largest is given. An NQR line leaves out the hyperfine field of that order, which would split it.", "Our tests had no ²H.", "The gradient at Ir depends on how its open d shell is filled, which spin–orbit coupling, left out here, can change. In our tests on four salts of Fe with nearly degenerate d orbitals, the splittings were mostly 1.6 to 3 times too large.", "The remaining notes are on the crystal's structure and ground state.", "The magnetic orders were compared without spin–orbit coupling, which is strong on Ir, and can change which is lowest.", "r²SCAN can choose the wrong magnetic order, or give one to a crystal that really has none."], "caution": "The crystal's structure or ground state is in some doubt; see the notes after the results.", "values": {"sites": {"K": {"Vzz_1e21_V_per_m2": -1.1, "asymmetry": 0.27, "isotope": "39K", "quadrupole_coupling_size_MHz": 1.61, "highest_NQR_line_MHz": 0.815}, "Ir": {"Vzz_1e21_V_per_m2": -31.6, "asymmetry": 0.07, "Vzz_axis": "towards a neighbouring F", "isotope": "191Ir", "quadrupole_coupling_size_MHz": 624, "highest_NQR_line_MHz": 312}, "H": {"Vzz_1e21_V_per_m2": 2.74, "asymmetry": 0.02, "isotope": "2H", "quadrupole_coupling_size_MHz": 0.189, "highest_NQR_line_MHz": 0.143}, "F1": {"Vzz_1e21_V_per_m2": 15.3, "asymmetry": 0.37}, "F2": {"Vzz_1e21_V_per_m2": 16.2, "asymmetry": 0.37}, "F3": {"Vzz_1e21_V_per_m2": 16.3, "asymmetry": 0.37}, "F4": {"Vzz_1e21_V_per_m2": 19.5, "asymmetry": 0.02}}}, "structure": {"cell": {"a": 5.325, "b": 8.054, "c": 8.59, "beta": 92.15}, "sites": [["K", "4e", 0.4241, 0.1852, 0.7081], ["Ir", "2a", 0, 0, 0], ["H", "4e", 0.1402, 0.6649, 0.0547], ["F", "4e", 0.0924, 0.2365, 0.9623], ["F", "4e", 0.1792, 0.005, 0.1989], ["F", "4e", 0.2991, 0.5679, 0.3997], ["F", "4e", 0.3035, 0.6116, 0.0628]], "relaxed_in": "r²SCAN", "starting_structure": "a guess, made by putting other elements into another crystal's structure, and relaxing or resizing it with learned potentials"}, "ground_state": {"method": "r²SCAN", "program": "dft", "energy_above_hull_meV_per_atom": 0, "magnetic_order": "ferromagnetic", "kind_of_order_is_decided_in_this_method": false}, "notes_on_the_results": {"notes": ["Among the atoms of Ir, Vzz lies along 2 different directions.", "By Löwdin's projections in the DFT code, Ir's d orbitals hold 6.73 electrons, and dxy + dx²−y² − (dxz + dyz)/2 − dz² is −0.63, with z along the axis of Vzz. These counts move charge from anions to cations, so they compare only between sites with like neighbours, and to about 0.03 electron. A positive imbalance makes Vzz more positive, but uneven p orbitals, which aren't counted, often outweigh it.", "The gradient at Ir is less sure than the known error says.", "The remaining notes are on the crystal's structure and ground state.", "The magnetic order is undecided, since the lowest states are too close to rank with confidence.", "Without a U, the gap in r²SCAN of a compound with moments on an open d shell can be several times too narrow.", "We don't give the band gap with spin–orbit coupling, which is in doubt."]}, "run_times": {"this_property": ["r²SCAN single point with electric field gradients (26 atoms, 128 k-points, spin-polarised): 47 s on 16 vCPUs (Intel Xeon).", "r²SCAN single point (26 atoms, 128 k-points, spin-polarised): 88 s on 16 vCPUs (Intel Xeon).", "Together these used 36 vCPU-minutes."]}}